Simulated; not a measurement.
{"formula": "LaPdAu2", "space_group": "Pmmn", "property": "Mössbauer parameters", "of": {"nucleus": "197Au"}, "method": {"name": "r²SCAN", "program": "dft", "known_error": "Those of linear gold(I) were 11 to 38% too small, and those of square-planar gold(III) up to 1.9 mm/s off, most of all where the measured one is near zero."}, "notes": ["Spin–orbit coupling is left out, which can move the gradients at and beside Au. In our tests it moved some heavy elements' by next to nothing, and Bi's in Bi₂Se₃ by over half.", "The line was fitted to shifts from −1.47 to +2.45 mm/s, so one outside that range may be further off."], "caution": "The crystal's structure or ground state is in some doubt; see the notes after the results.", "structure": {"origin_choice": 2, "cell": {"a": 5.229, "b": 5.663, "c": 5.642}, "sites": [["La", "2a", 0.25, 0.25, 0.1522], ["Pd", "2b", 0.25, 0.75, 0.2082], ["Au", "4e", 0.25, 0.5006, 0.6625]], "relaxed_in": "r²SCAN", "starting_structure": "a calculated one from the Alexandria database"}, "values": {"sites": {"Au": {"isomer_shift_mm_per_s": null, "quadrupole_splitting_mm_per_s": -1.88, "Vzz_1e21_V_per_m2": -17.5, "asymmetry": 0.29, "Vzz_axis": "towards a neighbouring Au"}}}, "ground_state": {"method": "r²SCAN", "program": "dft", "energy_above_hull_meV_per_atom": 69, "magnetic_order": "none"}, "notes_on_the_results": {"notes": ["The parameters are for atoms at rest. Velocities are for the γ ray of 77.3 keV. The splitting has the sign of eQVzz, for the ground level's tabulated quadrupole moment Q of +547 mb (Stone, IAEA, INDC(NDS)-0833, 2021).", "At Au the isomer shift comes out as +3.82 mm/s.", "By Löwdin's projections in the DFT code, Au's d orbitals hold 9.64 electrons, and dxy + dx²−y² − (dxz + dyz)/2 − dz² is +0.02, with z along the axis of Vzz. These counts move charge from anions to cations, so they compare only between sites with like neighbours, and to about 0.03 electron. A positive imbalance makes Vzz more positive, but uneven p orbitals, which aren't counted, often outweigh it.", "The isomer shift is against a source in Pt, from the density at the nucleus by a straight line that is fitted to the measured shifts of 12 sites. It misses those by nearly a fifth of their range, so the shift isn't given as a value.", "The remaining notes are on the crystal's structure and ground state.", "The crystal lies 69 meV per atom above another structure of this formula, one from Alexandria in space group Cmcm."]}, "run_times": {"this_property": ["r²SCAN single point with electric field gradients (8 atoms, 2,376 k-points): 2.3 min on 4 vCPUs (Intel Xeon).", "r²SCAN single point with electric field gradients on a coarser k-mesh as a check (8 atoms, 1,134 k-points): 79 s on 4 vCPUs (Intel Xeon).", "r²SCAN single point (8 atoms, 560 k-points): 34 s on 4 vCPUs (Intel Xeon).", "Together these used 17 vCPU-minutes."]}}